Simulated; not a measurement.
{"formula": "C13H18BrNO2", "space_group": "P2_1", "property": "effective masses", "method": {"name": "r²SCAN+rVV10 without spin–orbit coupling or phonons, as the bare bands' conductivity masses, averaged over each edge's carriers at 300 K", "program": "The DFT code and BoltzTraP2 26.3.1"}, "notes": ["A carrier's mass is the harmonic mean over directions.", "The distance to the next band is the least at one k-point, among the states within 0.1 eV of the edge.", "A density-of-states mass gives the effective density of states at 300 K, and can lie under the conductivity mass where a band isn't parabolic.", "Values are capped at 50 mₑ. A heavier mass is only rough, and the interpolation's noise can make it far too light.", "Coordinates of k are in the reciprocal axes of the conventional cell.", "The remaining notes are on the crystal's structure and ground state.", "In a crystal of molecules, the gap in r²SCAN+rVV10 was typically 35 to 45% narrower than by G₀W₀ in our tests."], "structure": {"cell": {"a": 6.861, "b": 7.366, "c": 12.872, "beta": 96.62}, "sites": [["C", "2a", 0.0041, 0, 0.2443], ["C", "2a", 0.0285, 0.3214, 0.8169], ["C", "2a", 0.0976, 0.0968, 0.4338], ["C", "2a", 0.1107, 0.969, 0.3544], ["C", "2a", 0.1464, 0.12, 0.191], ["C", "2a", 0.1417, 0.3456, 0.9245], ["C", "2a", 0.1995, 0.0719, 0.5324], ["C", "2a", 0.1952, 0.5998, 0.754], ["C", "2a", 0.2311, 0.8178, 0.3764], ["C", "2a", 0.2921, 0.6256, 0.8653], ["C", "2a", 0.3207, 0.9218, 0.5531], ["C", "2a", 0.336, 0.7952, 0.4746], ["C", "2a", 0.3345, 0.5045, 0.6873], ["H", "2a", 0.0076, 0.2169, 0.4195], ["H", "2a", 0.0577, 0.4243, 0.9759], ["H", "2a", 0.112, 0.7602, 0.1713], ["H", "2a", 0.1062, 0.2254, 0.7716], ["H", "2a", 0.1667, 0.7364, 0.7232], ["H", "2a", 0.1806, 0.2153, 0.9611], ["H", "2a", 0.2473, 0.3634, 0.1931], ["H", "2a", 0.1855, 0.1719, 0.5928], ["H", "2a", 0.2008, 0.7044, 0.9131], ["H", "2a", 0.248, 0.717, 0.3168], ["H", "2a", 0.2682, 0.4891, 0.6068], ["H", "2a", 0.3792, 0.3697, 0.7164], ["H", "2a", 0.4033, 0.9061, 0.6297], ["H", "2a", 0.395, 0.4713, 0.9943], ["H", "2a", 0.4306, 0.6782, 0.489], ["H", "2a", 0.4236, 0.3681, 0.8817], ["H", "2a", 0.433, 0.6933, 0.8665], ["H", "2a", 0.468, 0.5848, 0.6862], ["O", "2a", 0.1421, 0.2923, 0.2213], ["O", "2a", 0.2553, 0.0633, 0.1302], ["N", "2a", 0.3281, 0.4472, 0.9186], ["Br", "2a", 0.4734, 0.561, 0.1571]], "relaxed_in": "r²SCAN+rVV10", "starting_structure": "a measured one from the Crystallography Open Database"}, "values": {"electron_mass_mₑ": 15, "electron_masses_by_direction_mₑ": {"along b": 6.8, "at 5° from a": 25, "at 5° from the normal to the ab plane": "over 50"}, "electron_density_of_states_mass_mₑ": 12, "effective_density_of_conduction_states_at_300_K_per_cm3": 1e+21, "conduction_bottom_at": "near k = (0, 0.41, 0)", "distance_to_the_next_conduction_band_eV": 0.0, "hole_mass_mₑ": 7.5, "hole_masses_by_direction_mₑ": {"along a": 4.5, "along b": 5.7, "normal to the ab plane": "over 50"}, "hole_density_of_states_mass_mₑ": 5.3, "effective_density_of_valence_states_at_300_K_per_cm3": 3.1e+20, "valence_top_at": "Γ", "distance_to_the_next_valence_band_eV": 0.0}, "ground_state": {"method": "r²SCAN+rVV10", "program": "dft", "energy_above_hull_meV_per_atom": 127, "magnetic_order": "none"}, "notes_on_the_results": {"notes": ["Electrons, whose edge lies at a point near k = (0, 0.41, 0): 6.77 mₑ along b, 24.6 at 5° from a and 73 at 5° from the normal to the ab plane, with a harmonic mean of 14.9. Their density-of-states mass, with all bands and valleys, is 11.9 mₑ. At the edge's own wavevector, the next band lies 0.02 eV higher. Among the states within 0.1 eV of the edge, that vertical distance falls to zero.", "Holes, whose edge lies at Γ: 4.47 mₑ along a, 5.73 along b and 920 normal to the ab plane, with a harmonic mean of 7.52. Their density-of-states mass, with all bands and valleys, is 5.31 mₑ. At the edge's own wavevector, the next band lies 0.17 eV lower. Among the states within 0.1 eV of the edge, that vertical distance falls to zero.", "The remaining notes are on the crystal's structure and ground state.", "Its volume ends 6% smaller than in the measured structure from which it began. The calculation leaves out thermal and zero-point expansion."], "on_the_method": {"known_error": "We have no test on crystals of molecules or on bands as narrow as its electrons' and holes', whose masses depend strongly on the functional, and whose real carriers often hop as small polarons."}}, "run_times": {"this_property": ["r²SCAN+rVV10 single point with band energies, 6 runs (70 atoms, 18 k-points): from 19 s (bands at 1 k-point) to 5.6 min (bands at 320 k-points) on 16 vCPUs (Intel Xeon), summing to 14 min.", "BoltzTraP2, band interpolation and Boltzmann transport (70 atoms, 9 bands, 247 irreducible k-points): 3 s on 4 vCPUs (Intel Xeon).", "Together these used 3.8 vCPU-hours."]}}